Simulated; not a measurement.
{"formula": "LaGaO3", "space_group": "Pnma", "property": "the electronic and static permittivities, Born charges and optical vibrations at Γ", "method": {"name": "the dielectric response, starting from the crystal as relaxed in PBE0", "program": "our DFT code", "run_in": "PBE0", "by_quantity": ["birefringence: PBE0, of the electrons alone, at long wavelengths; in size", "refractive index: PBE0, of the electrons alone, at long wavelengths"], "in_general": "Perturbation theory gives the electronic permittivity and, except in most magnets, the Born charges. Where it can't take the ground state's functional, another stands in. Harmonic vibrations give the ions' part. Against measurements, r²SCAN's electronic permittivity was typically 5% off (HSE06's 2%), at worst 31% high or 66% low, and the top frequency 3%. Across 120 crystals, r²SCAN's static permittivity was typically 4% off below 20, and 21% above. Our DFT code gives the electrons' response and force constants. A repeat uses VASP. Our own scripts take slopes where runs give only forces or Berry phases, impose symmetry and sum rules, find the modes, and apply Gonze and Lee's formulas.", "caveats": ["Our DFT code calculated the response to a field and the vibrations at Γ by perturbation theory in PBE0, for the relaxed crystal. The force constants come from a coarser k-mesh than usual, and are corrected by the change that r²SCAN shows between the two. The field's k-mesh was a little too coarse. So the response is corrected by two thirds of the change that r²SCAN shows from that mesh to a converged one, since HSE06's electronic permittivity changed by about that share in our tests."]}, "values": {"electronic_permittivity": 4.33, "static_permittivity": 25.9, "refractive_index": 2.082, "birefringence": 0.029, "lowest_optical_vibration_at_Γ_in_cm⁻¹": 78, "highest_vibration_at_Γ_without_the_longitudinal_shift_in_cm⁻¹": 711, "highest_vibration_at_Γ_with_the_longitudinal_shift_in_cm⁻¹": 711}, "structure": {"cell": {"a": 5.507, "b": 7.782, "c": 5.505}, "sites": [["La", "4c", 0.0273, 0.25, 0.4934], ["Ga", "4a", 0, 0, 0], ["O", "4c", -0.012, 0.25, 0.9288], ["O", "8d", 0.2212, 0.5383, 0.7218]], "relaxed_in": "PBE0", "starting_structure": "a measured one from the Crystallography Open Database"}, "notes_on_the_results": {"notes": ["Our DFT code calculated the response to a field and the vibrations at Γ by perturbation theory in PBE0, for the relaxed crystal. The force constants come from a coarser k-mesh than usual, and are corrected by the change that r²SCAN shows between the two. The field's k-mesh was a little too coarse. So the response is corrected by two thirds of the change that r²SCAN shows from that mesh to a converged one, since HSE06's electronic permittivity changed by about that share in our tests. Uncorrected, its mean is 4.32.", "Electronic permittivity ε∞, with the ions held: 4.31 along a, 4.29 along b and 4.41 along c, with a mean of 4.33. Well below the gap and above the vibrations, the mean gives a refractive index of 2.082, and the birefringence is 0.029.", "Born charges in e, as means over directions: La +4.23, Ga +3.37, O1 −2.54 (principal values −2.74, −2.67 and −2.20), O2 −2.53 (principal values −2.78, −2.46 and −2.34).", "Static permittivity, with the ions free and the cell held: 28.5 along a, 24.8 along b and 24.5 along c, with a mean of 25.9. Of the 21.6 that the ions add to the mean, 3.58 comes from the vibration at 155 cm⁻¹ (kinetic energy 45% La, 29% Ga and 26% O), 2.54 from that at 264 cm⁻¹ (53% Ga and 47% O) and 2.51 from that at 168 cm⁻¹ (44% La, 34% Ga and 22% O). The lowest vibration that adds 0.1 or more is at 121 cm⁻¹ (76% La and 19% Ga), and adds 0.70. The polar vibrations' mean frequency, weighted by what each adds and taken over inverse squares, is 198 cm⁻¹.", "Optical vibrations at Γ, without the longitudinal shift, run from 78 to 711 cm⁻¹, and number 57. The lowest one's kinetic energy is 83% La and 17% O, and the highest one's 100% O. With the field that a long polar wave brings, the polar vibrations reach 659 cm⁻¹ at most, so the highest frequency is still the 711 of one that isn't polar."]}, "run_times": {"this_calculation": ["Our DFT code, PBE0 DFPT Γ-point phonons with their ground state (20 atoms, 3×3×3 k-mesh): 36 min on 16 vCPUs (Intel Xeon).", "Our DFT code, r²SCAN DFPT Γ-point phonons with their ground state, 2 runs (20 atoms): 2.0 min (3×3×3 k-mesh) and 4.8 min (36 k-points) on 16 vCPUs.", "Our DFT code, PBE0 single point (20 atoms, 18 k-points): 37 s on 16 vCPUs (AMD EPYC).", "Our DFT code, PBE0 DFPT permittivity and Born charges with their ground state (20 atoms, 18 k-points): 3.1 min on 16 vCPUs (AMD EPYC).", "Our DFT code, r²SCAN DFPT permittivity and Born charges with their ground state, 2 runs (20 atoms): 33 s (18 k-points) and 70 s (36 k-points, 144-point k-mesh for the field's response in a reduced basis) on 16 vCPUs (AMD EPYC).", "Together these used 13 vCPU-hours."]}}